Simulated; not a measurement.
{"formula": "FeIrSi", "space_group": "Pnma", "property": "Bader charges", "method": {"name": "r²SCAN, with Bader's analysis of the density", "program": "our DFT code", "known_error": "In our tests on over 100 crystals, our DFT code's and VASP's mean charges of an element differed by 0.01 e in the median, and by about 0.3 e at most, in perchlorates, where our DFT code's match a calculation with all the electrons."}, "notes": ["A Bader charge is not an oxidation state: in a salt it's usually smaller, and in an alloy it also counts how the atoms share the space.", "Our own script averages the atoms' charges, and gives any maximum of the density on a bond between two like atoms of a non-metal or metalloid to those atoms.", "Electrons between the atoms, as in an electride, count as an atom's unless the density has a maximum there.", "The values leave out spin–orbit coupling.", "The remaining notes are on the crystal's structure and ground state.", "r²SCAN puts the magnetic metals Cr, Fe and Co too low in energy beside many of their compounds, so one that has been made can seem unstable, most of all where that element is among its competing phases.", "r²SCAN can give a metal moments that are too large, or that the real one lacks, and can choose the wrong order."], "values": {"mean_charges_e": {"Fe": 0.53, "Ir": -1.42, "Si": 0.89}, "mean_basin_volumes_Å3": {"Fe": 9.9, "Ir": 18.6, "Si": 9.6}}, "structure": {"cell": {"a": 5.024, "b": 3.915, "c": 7.728}, "sites": [["Fe", "4c", 0.0467, 0.25, 0.2322], ["Ir", "4c", 0.193, 0.25, 0.562], ["Si", "4c", 0.1957, 0.25, 0.888]], "relaxed_in": "r²SCAN", "starting_structure": "a calculated one from the Alexandria database"}, "ground_state": {"method": "r²SCAN", "program": "our DFT code", "energy_above_hull_meV_per_atom": 101, "magnetic_order": "ferromagnetic"}, "notes_on_the_results": {"notes": ["The remaining notes are on the crystal's structure and ground state.", "Another structure of this formula, one built by analogy with a form of MnIrSi, in space group Pnma too but with its atoms arranged differently, lies 29 meV per atom below the crystal."]}, "run_times": {"this_property": ["Our DFT code, r²SCAN single point with Bader charges (12 atoms, 768 k-points, spin-polarised): 53 s on 16 vCPUs (AMD EPYC)."]}}